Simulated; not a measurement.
{"formula": "C4H6N6O", "space_group": "Cc", "property": "spin–orbit splittings at the band edges", "method": {"name": "r²SCAN with spin–orbit coupling", "program": "dft", "known_error": "In our tests on 11 semiconductors with no atom heavier than tellurium, r²SCAN's split-off energies were typically 5% under the measured ones (in Carrier and Wei, arXiv:cond-mat/0403409), while its gaps are usually too narrow, and its spin splittings have had only one test against measurement (Sakano et al., arXiv:1205.3005)."}, "notes": ["The bands, and so the gap, were made self-consistent with spin–orbit coupling, with no atom moved.", "Coordinates of k are in the reciprocal axes of the conventional cell.", "The remaining notes are on the crystal's structure and ground state.", "In a crystal of molecules, the gap in r²SCAN+rVV10 was typically 35 to 45% narrower than by G₀W₀ in our tests."], "caution": "The crystal's structure or ground state is in some doubt; see the notes after the results.", "values": {"r²SCAN_gap_without_the_coupling_eV": 4.43, "r²SCAN_gap_with_the_coupling_eV": 4.43, "valence_top_at": "zone-boundary point k = (0.5, 0.5, −0.5)", "conduction_bottom_at": "near k = (0.51, 0.01, −0.46)", "valence_spin_splitting_meV": 0, "valence_spin_splitting_coefficient_α_eV_Å": "under 0.05", "conduction_spin_splitting_meV": 0}, "structure": {"cell": {"a": 3.589, "b": 15.996, "c": 10.766, "beta": 92.34}, "sites": [["C", "4a", 0, 0.1081, 0], ["C", "4a", 0.0219, 0.1579, 0.3405], ["C", "4a", 0.0514, 0.1622, 0.5422], ["C", "4a", 0.2387, 0.2183, 0.9387], ["H", "4a", 0.0236, 0.184, 0.6365], ["H", "4a", 0.336, 0.4302, 0.3128], ["H", "4a", 0.3938, 0.442, 0.556], ["H", "4a", 0.4498, 0.0339, 0.6422], ["H", "4a", 0.4366, 0.0237, 0.2622], ["H", "4a", 0.4693, 0.3243, 0.7447], ["O", "4a", 0.1027, 0.4916, 0.2098], ["N", "4a", 0.1213, 0.1823, 0.8341], ["N", "4a", 0.172, 0.1765, 0.0439], ["N", "4a", 0.1977, 0.0908, 0.3799], ["N", "4a", 0.2164, 0.0936, 0.5084], ["N", "4a", 0.4238, 0.295, 0.9397], ["N", "4a", 0.4698, 0.3893, 0.3761]], "relaxed_in": "r²SCAN+rVV10", "starting_structure": "a measured one from the Crystallography Open Database"}, "ground_state": {"method": "r²SCAN+rVV10", "program": "dft", "energy_above_hull_meV_per_atom": 215, "magnetic_order": "none"}, "notes_on_the_results": {"notes": ["Without the coupling, neither edge is a threefold level that lies clear of the other bands, so no split-off energy is given.", "Spins at the valence edge: the band's two branches lie within 1 meV of each other. Near the zone-boundary point k = (0.5, 0.5, −0.5) they have no splitting that is linear in k, or one with a coefficient under 0.05 eV Å.", "Spins at the conduction edge: the band's two branches lie within 1 meV of each other. The edge lies 0.194 Å⁻¹ from the zone-boundary point k = (0.5, 0.5, −0.5), where time reversal makes them meet, and 1.2 meV lower than the band there. That is more than the splitting, so the edge has been moved by something else, and no linear coefficient describes it.", "The remaining notes are on the crystal's structure and ground state.", "Its volume ends 7% smaller and its cell's a ends 7% shorter than in the measured structure from which it began. The calculation leaves out thermal and zero-point expansion."]}, "run_times": {"this_property": ["r²SCAN single point (34 atoms, 45 k-points): 12 s on 4 vCPUs (Intel Xeon).", "r²SCAN single point (34 atoms, 144 k-points): 16 s on 16 vCPUs (Intel Xeon).", "r²SCAN single point with band energies, 3 runs (34 atoms, 45 k-points): from 13 s (bands at 30 k-points) to 24 s (bands at 85 k-points) on 16 vCPUs (Intel Xeon), summing to 55 s.", "r²SCAN+SOC single point with band energies (34 atoms, 45 k-points, with a search for the band edges over many further k-points): 95 s on 16 vCPUs (Intel Xeon).", "Together these used 45 vCPU-minutes."]}}